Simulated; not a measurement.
{"formula": "EuPdSn", "space_group": "Pnma", "property": "Bader charges", "method": {"name": "r²SCAN, with Bader's analysis of the density", "program": "our DFT code", "known_error": "In our tests on over 100 crystals, our DFT code's and VASP's mean charges of an element differed by 0.01 e in the median, and by about 0.3 e at most, in perchlorates, where our DFT code's match a calculation with all the electrons."}, "notes": ["A Bader charge is not an oxidation state: in a salt it's usually smaller, and in an alloy it also counts how the atoms share the space.", "Our own script averages the atoms' charges, and gives any maximum of the density on a bond between two like atoms of a non-metal or metalloid to those atoms.", "Electrons between the atoms, as in an electride, count as an atom's unless the density has a maximum there.", "The values leave out spin–orbit coupling.", "The remaining notes are on the crystal's structure and ground state.", "r²SCAN puts Eu's filled 4f levels too high, which narrows the gap of a compound of divalent Eu or closes it, and its volume can be 5% too small.", "r²SCAN can choose the wrong magnetic order in a metal."], "caution": "The crystal's structure or ground state is in some doubt; see the notes after the results.", "values": {"mean_charges_e": {"Eu": 1.3, "Pd": -1.07, "Sn": -0.23}, "mean_basin_volumes_Å3": {"Eu": 20.5, "Pd": 24.8, "Sn": 25.8}}, "structure": {"cell": {"a": 7.544, "b": 4.735, "c": 7.957}, "sites": [["Eu", "4c", 0.0214, 0.25, 0.188], ["Pd", "4c", 0.2976, 0.25, 0.9017], ["Sn", "4c", 0.17, 0.25, 0.5787]], "relaxed_in": "r²SCAN", "starting_structure": "a calculated one from the Materials Project"}, "ground_state": {"method": "r²SCAN", "program": "our DFT code", "energy_above_hull_meV_per_atom": 0, "magnetic_order": "antiferromagnetic"}, "notes_on_the_results": {"notes": ["The remaining notes are on the crystal's structure and ground state.", "Learned potentials relaxed some other structures of this formula and put them higher, and DFT didn't calculate them, so one may still be lower.", "Spin–orbit coupling takes the ground state's density of states at the Fermi level from 0.66 to 1.00 per eV per atom. So large a change may come from a sharp peak, and is then unreliable."]}, "run_times": {"this_property": ["Our DFT code, r²SCAN single point with Bader charges (24 atoms, 160 k-points, spin-polarised): 1.9 min on 16 vCPUs (AMD EPYC)."]}}